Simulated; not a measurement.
{"subject": "Diffusion of one Mg adatom at a close-packed step of Nb(110)", "series": ["Adatoms at a close-packed step of Nb(110), in which the adatom changes", "Mg adatoms at a close-packed step of metals' bcc (110) faces, in which the substrate's metal changes"], "substrate": "The cell has Nb₈₀ and one adatom, in 11.33 × 12.24 Å at 90°, and is 25.0 Å high. It was cut from the bcc crystal (a = 3.271 Å in PBEsol), with close-packed rows along x, and its lowest 40 atoms are held. The slab is the vicinal (5 4 1) face, whose straight steps have no kinks and lie only four or five rows apart. The clean slab was relaxed in each semilocal method, also from one random shake, which found nothing lower by over 0.02 eV. No other reconstruction was tried, whatever the real face does.", "method": {"PBEsol": "Plane-wave PAW in the DFT code, with a cutoff of 420 eV (the middle of a smooth one), 3 × 3 k-points centred on Γ, Gaussian smearing of 0.15 eV extrapolated to zero, and a dipole correction. Sites and saddles were run without spin, unless a test of each found a lower magnetic state. Each site and saddle is converged to 0.03 eV/Å on DFT's own forces, and each saddle's DFT curvature along its path is negative or nearly zero, unless a doubt says otherwise. Forces had an SCF tolerance of 1e-6 eV an atom, which is looser than the default. Each energy had the default, and the program's search for lower electronic states. In a magnetic slab that search keeps the order of the slab's moments.", "r²SCAN+rVV10": "Converged in the same way at its own lattice constant (+0.7%), with a cutoff of 450 eV. Its points began at PBEsol's, and it had no search of its own for other sites or paths.", "RPBE": "Converged in the same way at its own lattice constant (+1.8%), with a cutoff of 420 eV. Its points began at PBEsol's, and it had no search of its own for other sites or paths.", "search": "The learned potential PET-MAD-S v1.6.0, corrected to this case's 36 PBEsol points, proposed the structures. From 26 unlike places it found 4 sites and traced 5 paths between sites, and 2 exchanges with one surface atom, of which DFT followed the lowest if it came within about 0.6 eV of the hops. Every energy here is DFT's, but which sites a saddle joins, and the stability of each point in other directions, rest on that corrected potential.", "left_out": "The energies have no zero-point or thermal part, and no spin–orbit coupling. The cell is neutral, and the surface has no defects but those named."}, "known_errors": ["Against 5 measured barriers along steps, r²SCAN+rVV10's median error is 35% (0.27 eV), and against 10 measured Ehrlich–Schwoebel barriers it is 0.15 eV (120% of their mean size), with 0.68 eV the worst. PBEsol's are 39% and 136%, and RPBE's 30% and 98%. Always guessing the median measured value would err by 18% and 0.05 eV (44%), so both miss our marks. It was noticed afterwards that one measured descent probably counts from a trap at the step's brink. Counted so, r²SCAN+rVV10's median error falls to 0.10 eV (85%), which still misses. Real steps have kinks, at which descent can be easier. On flat faces, mostly of metals, r²SCAN+rVV10's barriers have a median error of 26% against 87 measurements, which misses our mark of 20%.", "Against 26 measured adsorption energies of metal atoms, nearly all on metals, r²SCAN+rVV10's median error is 26% (0.53 eV; always guessing the measured median gives 15%), and it binds too strongly in 21. That misses our mark of 10%.", "A harder search from other starts, begun on another potential, was made for 7 random cases of this sort (1 slower one had not ended, and may do worse). It changed none of 27 barriers by over 0.03 eV, and 1 more had a value in only one of the searches. Rearranged structures are only met by chance, and it met one over 0.1 eV below the usual search's lowest in none of those cases.", "In 4 random cases at steps, one more layer with a finer k-mesh and more vacuum changed barriers by a mean of 0.02 eV (4% of their mean size) and at most 0.05 eV, and adsorption energies by a mean of 0.01 eV (1% or less of their mean size) and at most 0.01 eV. It changed one case's Ehrlich–Schwoebel barriers by more, from +0.09 to -0.06 eV by a hop, and from -0.07 to -0.16 by exchange. Wider terraces weren't tried. "], "meanings": "An adsorption energy is from the clean slab and the free atom, and is negative where the atom binds. The terrace's hop runs along the step, between the first and second rows behind the edge's own. A barrier for descending counts from the lowest site at the brink, or from the terrace's if the brink has none. An Ehrlich–Schwoebel barrier is the descent's saddle less that of the terrace's hop. In an exchange the adatom takes the place of an atom of the edge, and pushes it out to the step's foot. Exchange on the terrace and along the foot isn't covered, though on some (100) faces it is the terrace's easier move.", "doubts": ["Some of these results are doubtful; see the notes after them."], "energies_eV": {"barrier for hopping on the terrace": {"PBEsol": 0.091, "r²SCAN+rVV10": 0.084, "RPBE": 0.078}, "barrier for hopping along the step's foot": {"PBEsol": 0.142, "r²SCAN+rVV10": 0.135, "RPBE": 0.134}, "barrier for descending by a hop": {"PBEsol": 0.515, "r²SCAN+rVV10": 0.555, "RPBE": 0.456}, "Ehrlich–Schwoebel barrier, by a hop": {"PBEsol": 0.492, "r²SCAN+rVV10": 0.583, "RPBE": 0.426}, "barrier for descending by exchange": {"PBEsol": 1.097, "r²SCAN+rVV10": 1.034, "RPBE": 0.976}, "Ehrlich–Schwoebel barrier, by exchange": {"PBEsol": 1.074, "r²SCAN+rVV10": 1.061, "RPBE": 0.947}, "energy at the step's foot, from the terrace": {"PBEsol": -0.581, "r²SCAN+rVV10": -0.562, "RPBE": -0.514}, "adsorption energy at the step's foot": {"PBEsol": -2.472, "r²SCAN+rVV10": -2.591, "RPBE": -1.942}}, "agreement_between_methods": ["The barrier for hopping along the step's foot spans 0.008 eV among these 3 methods, or 6% of their mean size.", "The adsorption energy at the step's foot spans 0.649 eV among these 3 methods, or 28% of their mean size.", "Of descent by a hop and descent by exchange, descent by a hop is lower in PBEsol, r²SCAN+rVV10 and RPBE.", "They agree on the sign of each energy that more than one of them gives."], "rates_per_second": {"about": "At 25, 100, 250 and 400 °C, for crossing one copy of that saddle from the site that its barrier counts from, by transition-state theory with no tunnelling or recrossing. Every method takes PBEsol's prefactors, which treat the adatom alone, on a held slab, as a quantum harmonic oscillator. The prefactors haven't been checked against measurements, and an error of 0.1 eV in a barrier changes a rate 49-fold at 25 °C and 5.6-fold at 400 °C.", "hopping on the terrace": {"prefactor": "1.7e12, 1.7e12, 1.7e12, 1.7e12 (from vibrations of 1.6, 3.1 and 6.7 THz at the site, and 2.9 and 6.9 THz across the saddle)", "note": "The barrier is under 3 kT from 100 °C in PBEsol, r²SCAN+rVV10 and RPBE. The motion is then no longer by separate hops, and the rate is only a scale.", "PBEsol": "4.9e10, 9.9e10, 2.2e11, 3.5e11", "r²SCAN+rVV10": "6.4e10, 1.2e11, 2.6e11, 3.9e11", "RPBE": "8.0e10, 1.5e11, 3.0e11, 4.4e11", "fastest_over_slowest": "1.7, 1.5, 1.3, 1.3"}, "hopping along the step's foot": {"prefactor": "2.5e12, 2.5e12, 2.5e12, 2.5e12 (from vibrations of 2.5, 4.7 and 6.6 THz at the site, and 4.7 and 6.8 THz across the saddle)", "note": "The barrier is under 3 kT from 250 °C in r²SCAN+rVV10 and RPBE, and from 400 °C in PBEsol. The motion is then no longer by separate hops, and the rate is only a scale.", "PBEsol": "1.0e10, 3.0e10, 1.1e11, 2.2e11", "r²SCAN+rVV10": "1.3e10, 3.8e10, 1.2e11, 2.4e11", "RPBE": "1.4e10, 3.9e10, 1.3e11, 2.5e11", "fastest_over_slowest": "1.4, 1.3, 1.2, 1.1"}, "descending by a hop": {"prefactor": "2.8e12, 2.8e12, 2.8e12, 2.8e12 (from vibrations of 1.8, 3.2 and 6.6 THz at the site, and 2.5 and 5.7 THz across the saddle)", "PBEsol": "5.5e3, 3.1e5, 3.0e7, 3.9e8", "r²SCAN+rVV10": "1.2e3, 8.9e4, 1.2e7, 1.9e8", "RPBE": "5.5e4, 1.9e6, 1.1e8, 1.1e9", "fastest_over_slowest": "47, 22, 9, 5.5"}, "descending by exchange": {"prefactor": "1.7e12, 1.7e12, 1.7e12, 1.7e12 (assumed to be that for hopping on the terrace, so these rates may be tenfold off or more)", "PBEsol": "4.8e-7, 2.6e-3, 4.5e1, 1.0e4", "r²SCAN+rVV10": "5.6e-6, 1.8e-2, 1.8e2, 3.0e4", "RPBE": "5.3e-5, 1.1e-1, 6.6e2, 8.2e4", "fastest_over_slowest": "1.1e2, 43, 15, 8.1"}}, "sites_and_saddles_in_PBEsol": {"terrace site": {"nearest_neighbours_A": "1 Nb at 2.87, 1 Nb at 2.92, 1 Nb at 3.06", "distance_beyond_the_edge's_row_A": -4.07, "height_over_the_edge's_row_A": 2.43, "most_displaced_atom_of_the_slab": "Nb, by 0.04 Å", "adatom's_Bader_charge_e": 0.79, "adatom's_Hirshfeld_moment_muB": 0.0, "change_in_the_work_function_eV": -0.44, "atoms_around_the_adatom_A": "Mg 0.00 0.00 0.00; Nb 1.21 0.66 -2.52; Nb -0.74 -1.98 -2.01; Nb -1.66 0.65 -2.48; Nb 2.08 -1.95 -1.98; Nb 0.28 3.22 -2.87"}, "saddle on the terrace": {"energy_over_the_terrace_site_eV": 0.091, "nearest_neighbours_A": "1 Nb at 2.80, 1 Nb at 2.87", "distance_beyond_the_edge's_row_A": -3.91, "height_over_the_edge's_row_A": 2.49, "most_displaced_atom_of_the_slab": "Nb, by 0.08 Å", "adatom's_Bader_charge_e": 0.75, "adatom's_Hirshfeld_moment_muB": 0.0, "change_in_the_work_function_eV": -0.48, "adatom's_rough_share_of_the_motion_along_the_path": 0.99, "atoms_around_the_adatom_A": "Mg 0.00 0.00 0.00; Nb -0.37 0.84 -2.65; Nb 0.60 -1.85 -2.11; Nb -2.22 -1.78 -2.04; Nb 2.46 0.78 -2.51; Nb -3.20 0.81 -2.56"}, "site at the brink": {"energy_over_the_terrace_site_eV": 0.069, "nearest_neighbours_A": "1 Nb at 2.88, 1 Nb at 2.89, 1 Nb at 3.12, 1 Nb at 3.36", "distance_beyond_the_edge's_row_A": -1.3, "height_over_the_edge's_row_A": 2.42, "most_displaced_atom_of_the_slab": "Nb, by 0.09 Å", "adatom's_Bader_charge_e": 0.77, "adatom's_Hirshfeld_moment_muB": 0.0, "change_in_the_work_function_eV": -0.39, "atoms_around_the_adatom_A": "Mg 0.00 0.00 0.00; Nb -0.73 -1.76 -2.15; Nb 1.14 0.80 -2.53; Nb -1.70 0.78 -2.49; Nb 2.04 -1.70 -2.06; Nb -3.57 -1.69 -2.13; Nb 0.21 3.37 -2.98"}, "saddle of the descent by a hop": {"energy_over_the_terrace_site_eV": 0.584, "nearest_neighbours_A": "1 Nb at 2.92, 1 Nb at 2.94", "distance_beyond_the_edge's_row_A": 1.27, "height_over_the_edge's_row_A": 2.24, "most_displaced_atom_of_the_slab": "Nb, by 0.04 Å", "adatom's_Bader_charge_e": 0.53, "adatom's_Hirshfeld_moment_muB": 0.0, "change_in_the_work_function_eV": -0.48, "adatom's_rough_share_of_the_motion_along_the_path": 0.97, "atoms_around_the_adatom_A": "Mg 0.00 0.00 0.00; Nb -1.35 0.84 -2.45; Nb 1.48 0.82 -2.41; Nb 0.52 -1.07 -4.14; Nb 0.51 3.33 -2.80; Nb -2.31 -1.07 -4.18; Nb -4.19 0.83 -2.43; Nb -2.32 3.34 -2.82"}, "saddle of the descent by exchange": {"energy_over_the_terrace_site_eV": 1.166, "nearest_neighbours_A": "1 Nb at 2.90, 1 Nb at 2.91, 1 Nb at 3.00, 1 Nb at 3.12, 1 Nb at 3.34", "distance_beyond_the_edge's_row_A": -0.54, "height_over_the_edge's_row_A": 1.5, "most_displaced_atom_of_the_slab": "Nb, by 1.86 Å, with its neighbours 1 Nb at 2.47, 1 Nb at 2.48, 1 Mg at 2.90, 1 Nb at 2.94 Å", "adatom's_Bader_charge_e": 0.85, "adatom's_Hirshfeld_moment_muB": 0.0, "change_in_the_work_function_eV": -0.18, "adatom's_rough_share_of_the_motion_along_the_path": 0.23, "atoms_around_the_adatom_A": "Mg 0.00 0.00 0.00; Nb 0.32 -2.59 -1.26; Nb -1.26 1.86 -1.85; Nb 1.68 1.76 -1.74; Nb 2.68 -0.84 -1.34; Nb -2.89 -0.78 -1.48; Nb 0.70 -0.12 -3.50"}, "site at the step's foot": {"energy_over_the_terrace_site_eV": -0.581, "nearest_neighbours_A": "1 Nb at 2.84, 1 Nb at 2.99, 1 Nb at 3.03, 1 Nb at 3.24, 1 Nb at 3.34, 1 Nb at 3.36", "distance_beyond_the_edge's_row_A": 2.83, "height_over_the_edge's_row_A": 0.27, "most_displaced_atom_of_the_slab": "Nb, by 0.08 Å", "adatom's_Bader_charge_e": 0.99, "adatom's_Hirshfeld_moment_muB": 0.0, "change_in_the_work_function_eV": -0.15, "atoms_around_the_adatom_A": "Mg 0.00 0.00 0.00; Nb 0.94 0.84 -2.54; Nb -0.89 -1.89 -2.14; Nb -0.94 2.77 -0.78; Nb -1.91 0.82 -2.48; Nb 1.81 2.70 -0.77; Nb 1.93 -1.82 -2.07"}, "saddle along the step's foot": {"energy_over_the_terrace_site_eV": -0.439, "nearest_neighbours_A": "1 Nb at 2.81, 1 Nb at 2.94, 1 Nb at 2.99", "distance_beyond_the_edge's_row_A": 2.87, "height_over_the_edge's_row_A": 0.32, "most_displaced_atom_of_the_slab": "Nb, by 0.10 Å", "adatom's_Bader_charge_e": 0.95, "adatom's_Hirshfeld_moment_muB": 0.0, "change_in_the_work_function_eV": -0.18, "adatom's_rough_share_of_the_motion_along_the_path": 0.97, "atoms_around_the_adatom_A": "Mg 0.00 0.00 0.00; Nb -0.57 0.88 -2.61; Nb 0.50 -1.86 -2.22; Nb 0.39 2.84 -0.85; Nb 2.27 0.86 -2.50; Nb -2.32 -1.77 -2.12; Nb -2.36 2.71 -0.85"}}, "clean_surface": {"work_function_eV": {"PBEsol": 4.31, "r²SCAN+rVV10": 4.35, "RPBE": 4.05}, "largest_Hirshfeld_moment_of_an_atom_muB": {"PBEsol": 0.0, "r²SCAN+rVV10": 0.54, "RPBE": 0.13}}, "free_atom": {"moment_muB": {"PBEsol": 0.0, "r²SCAN+rVV10": 0.0, "RPBE": 0.0}}, "notes_on_the_results": {"doubts": ["For the terrace site and saddle on the terrace, the program warned in r²SCAN+rVV10 that it couldn't confirm the electronic state as the lowest.", "The clean slab is magnetic in r²SCAN+rVV10 (up to 0.54 μB on an atom) and RPBE (up to 0.13 μB on an atom), but not in PBEsol. That magnetism may be an error of the functional, which its values then carry."]}, "run_times": ["r²SCAN+rVV10 relaxation of a bulk metal in the DFT code (1 atoms): 10 s on 8 vCPUs (AMD EPYC).", "r²SCAN+rVV10 relaxation of a clean slab (80 atoms): 3,319 s on 16 vCPUs (AMD EPYC).", "PBEsol relaxation of a bulk metal in the DFT code (1 atoms): 8 s on 8 vCPUs (AMD EPYC).", "PBEsol relaxation of a clean slab, 2 runs (80 atoms): 284 to 636 s each on 16 vCPUs (AMD EPYC).", "search for sites and paths on the learned potential PET-MAD-S v1.6.0 (81 atoms): 233 s on 8 vCPUs (Intel Xeon).", "PBEsol single points that steer the search in the DFT code, 6 runs (81 atoms): 10 to 22 s each on one H100.", "search for sites and paths on the learned potential PET-MAD-S v1.6.0, corrected to the DFT points so far, 3 runs (81 atoms): 254 to 523 s each on 8 vCPUs (AMD EPYC, Intel Xeon).", "PBEsol points that settle a minimum, and its search for lower states, in the DFT code, 3 runs (81 atoms): 36 to 42 s each on one H100.", "PBEsol points that settle a saddle, and its search for lower states, in the DFT code, 4 runs (81 atoms): 38 to 56 s each on one H100.", "PBEsol single point of a clean slab, with the search for lower states, in the DFT code (80 atoms): 527 s on 16 vCPUs (AMD EPYC).", "PBEsol states of a free atom in the DFT code (1 atoms): 6 s on 8 vCPUs (AMD EPYC).", "PBEsol single points for the adatom's vibrations in the DFT code, 6 runs (81 atoms): 22 to 55 s each on one H100.", "r²SCAN+rVV10 single point of a clean slab, with the search for lower states, in the DFT code (80 atoms): 2,177 s on 16 vCPUs (AMD EPYC).", "r²SCAN+rVV10 states of a free atom in the DFT code (1 atoms): 36 s on 8 vCPUs (AMD EPYC).", "r²SCAN+rVV10 points that settle a minimum, and its search for lower states, in the DFT code, 3 runs (81 atoms): 94 to 134 s each on one H100.", "r²SCAN+rVV10 points that settle a saddle, and its search for lower states, in the DFT code, 4 runs (81 atoms): 110 to 136 s each on one H100.", "RPBE relaxation of a bulk metal in the DFT code (1 atoms): 8 s on 8 vCPUs (AMD EPYC).", "RPBE relaxation of a clean slab, 2 runs (80 atoms): 337 to 969 s each on 16 vCPUs (AMD EPYC).", "RPBE single point of a clean slab, with the search for lower states, in the DFT code (80 atoms): 1,396 s on 16 vCPUs (AMD EPYC).", "RPBE states of a free atom in the DFT code (1 atoms): 7 s on 8 vCPUs (AMD EPYC).", "RPBE points that settle a minimum, and its search for lower states, in the DFT code, 3 runs (81 atoms): 59 to 64 s each on one H100.", "RPBE points that settle a saddle, and its search for lower states, in the DFT code, 4 runs (81 atoms): 60 to 81 s each on one H100."]}